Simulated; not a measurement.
{"formula": "Ca2TiNbO6", "space_group": "P2_1/m", "property": "relaxed structure and formation energy", "method": {"name": "r²SCAN", "program": "dft", "known_error": "On oxides and halides in our tests, it missed measured formation enthalpies by 0.07 eV per atom and volumes by 1% on average. Its competing phases and elements may have used any of our builds. Put on one zero, their energies agreed within 0.13 meV per atom in nine of ten, but about one magnetic run in fifty ended in another state."}, "notes": ["A learned potential took the relaxation's first steps, and DFT finished it. No distortion of lower symmetry was looked for, except any that an order of spins or orbitals brings, so the crystal may be unstable against one.", "The hull is built from a list of measured and predicted phases of these elements, in the same method. Most of those were relaxed by a learned potential and then loosely by DFT, which in a few left the potential's cell as it was.", "In our tests the cohesive energies of 22 transition metals missed by 0.4 eV per atom on average, and a compound carries its elements' errors in proportion.", "The states at the Fermi level are averaged over about 0.1 eV.", "A label such as Ca1 counts that element's sites, in the structure's order.", "The formation energy is relative to fcc Ca, ω-Ti (lower in r²SCAN than its usual form), bcc Nb and O₂ molecules.", "Our list of phases has no other structure of this formula, so none was compared."], "caution": "Some of these results are doubtful; see the notes after them.", "structure": {"cell": {"a": 5.43, "b": 7.772, "c": 5.55, "beta": 90.06}, "sites": [["Ca", "2e", 0.0097, 0.25, 0.4465], ["Ca", "2e", 0.4925, 0.25, 0.9587], ["Ti", "2a", 0, 0, 0], ["Nb", "2d", 0.5, 0, 0.5], ["O", "2e", 0.5828, 0.25, 0.523], ["O", "2e", 0.9203, 0.25, 0.0224], ["O", "4f", 0.2028, 0.0418, 0.7066], ["O", "4f", 0.295, 0.0429, 0.2054]], "relaxed_in": "r²SCAN", "before_relaxation": {"source": "a calculated one from the Open Quantum Materials Database", "space_group": "P2_1/m", "cell": {"a": 5.419, "b": 7.748, "c": 5.586, "beta": 90.51}, "sites": [["Ca", "2e", 0.0119, 0.25, 0.4401], ["Ca", "2e", 0.4877, 0.25, 0.9531], ["Ti", "2a", 0, 0, 0], ["Nb", "2d", 0.5, 0, 0.5], ["O", "2e", 0.5919, 0.25, 0.5284], ["O", "2e", 0.9126, 0.25, 0.023], ["O", "4f", 0.2003, 0.0452, 0.7061], ["O", "4f", 0.296, 0.0485, 0.2037]]}}, "values": {"formation_energy_eV_per_atom": -3.266, "energy_above_hull_meV_per_atom": 18, "cohesive_energy_eV_per_atom": 6.5, "band_gap_eV": 0.0, "states_at_fermi_level_per_eV_per_atom": 0.27, "unenhanced_sommerfeld_coefficient_mJ_per_K2_per_mol_of_atoms": 0.63, "density_g_per_cm3": 4.49, "volume_Å3_per_atom": 11.71, "magnetic_order": "none", "list_of_orders": [{"order": "parallel spins (0.2 μB on Ti)", "energy_meV_per_magnetic_atom": -1.8}, {"order": "no moments", "energy_meV_per_magnetic_atom": 0}], "dimensions_of_bonding": 3, "is_polar": false, "nearest_neighbours_Å": {"Ti–O": 1.99, "Nb–O": 2.0, "Ca–O": 2.35}, "neighbours": {"Ca1 and Ca2": "8 O at 2.35 to 2.71 Å [more O from 3.13 Å]", "Ti": "6 O at 1.99 Å [TiO₆ octahedron]", "Nb": "6 O (4 at 2.00 and 2 at 2.01 Å) [NbO₆ octahedron]", "O1": "2 Nb at 2.00 Å (153° apart) and 2 Ca at 2.36 and 2.47 Å", "O2": "2 Ti at 1.99 Å (154° apart) and 2 Ca at 2.35 and 2.40 Å", "O3 and O4": "1 Ti at 1.99 Å, 1 Nb at 2.00 to 2.01 Å (Ti–O–Nb 152°) and 3 Ca at 2.37 to 2.71 Å"}, "shortest_distances_of_other_pairs_Å": {"Ca–Ti": 3.15, "Ca–Nb": 3.2, "Ca–Ca": 3.77, "Ti–Nb": 3.88, "Ti–Ti": 3.89, "Nb–Nb": 3.89}, "lowest_mixture_of_other_formulas": [{"formula": "CaTiO3", "space_group": "Pnma", "share_of_atoms": 0.5, "formation_energy_eV_per_atom": -3.447, "structure_is_from": "the Materials Project"}, {"formula": "Ca4Nb2O9", "space_group": "P2_1/c", "share_of_atoms": 0.188, "formation_energy_eV_per_atom": -3.243, "structure_is_from": "the Materials Project"}, {"formula": "CaNb2O4", "space_group": "Pbcm", "share_of_atoms": 0.175, "formation_energy_eV_per_atom": -2.928, "structure_is_from": "the Materials Project"}, {"formula": "Ca2Nb2O7", "space_group": "P2_1", "share_of_atoms": 0.138, "formation_energy_eV_per_atom": -3.2, "structure_is_from": "the Materials Project"}], "energy_above_that_mixture_meV_per_atom": 18}, "notes_on_the_results": {"notes": ["In r²SCAN+U the crystal comes out antiferromagnetic instead.", "Through its 8 O, Ca1 shares faces with 2 Ti, edges with 4 Ca and 4 Nb, and corners with 6 Ca and 2 Ti. Through its 8 O, Ca2 shares faces with 2 Nb, edges with 4 Ca and 4 Ti, and corners with 6 Ca and 2 Nb. Through its 6 O, Ti shares faces with 2 Ca, edges with 4 Ca, and corners with 2 Ca, 2 Ti (Ti–O–Ti 154°) and 4 Nb. Through its 6 O, Nb shares faces with 2 Ca, edges with 4 Ca, and corners with 2 Ca, 4 Ti and 2 Nb (Nb–O–Nb 153°).", "This is the lowest state found from eight collinear starts. The list's distances and energies, per Ti or Nb atom, are from rougher runs with fewer k-points, on the structure relaxed from parallel spins. With the full k-points, and relaxed only where that promised a gain, the lowest of them loses its moments.", "Its electrons could fill whole bands, but these overlap the next by at least 1.38 eV."]}, "run_times": {"relaxation_and_ground_state": ["The learned potential PET-MAD, first guess at the structure, which DFT may not use (20 atoms): 15 s on 4 vCPUs (AMD EPYC).", "r²SCAN single point, 4 runs (20 atoms): from 14 s (120 k-points, light settings) to 38 s (36 k-points, spin-polarised) on 4 vCPUs, summing to 88 s.", "r²SCAN single point, 25 runs: from 6 s (20 atoms, 144 k-points, light settings) to 2.2 min (40 atoms, 75 k-points, spin-polarised, light settings) on 16 vCPUs, summing to 12 min.", "r²SCAN relaxation, 2 runs (20 atoms, 168 k-points, spin-polarised, 5 steps): 36 to 44 s each on 16 vCPUs (AMD EPYC).", "r²SCAN single point with band energies (20 atoms, 200 k-points, bands at 280 k-points): 17 s on 16 vCPUs (AMD EPYC).", "Together these used 3.8 vCPU-hours."]}}